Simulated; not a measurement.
{"film": "amorphous In–Zn oxide (In:Zn = 1:2)", "defect": "one H in an oxygen vacancy", "series": "Single H atoms in oxygen vacancies in amorphous In–Zn oxide (In:Zn = 1:2), from site to site", "method": "Plane-wave PAW DFT in our DFT code, at the one k-point (¼, ¼, ¼) and at the film's own fixed lattice. r²SCAN found the structures, with the middle of a smooth cutoff at 330 eV in the searches and then at 540 eV. HSE06, DD-PBE0 and HISS are single points at those structures, at 510 eV. DD-PBE0 has 1/ε∞ = 0.249 of exact exchange, by the film's calculated ε∞, and HISS is a double range-separated hybrid. An even number of electrons was relaxed without spin, and then tested for a lower magnetic state in r²SCAN, but in the hybrids only at saddles with a narrow gap. \"HSE06, relaxed\" is no single point, but has each structure converged again in HSE06. At each charge DFT relaxed starting structures about the site, and for a full shell that stayed there a learned potential proposed more. The lowest form at the site was taken, which needn't be the lowest in the cell. Where hops were searched, it then settled, step by step, into any lower minimum that it reaches with its electrons kept, either over less than 0.2 eV or, if that minimum is no hop away, by a way no higher than its lowest hop. Values are for the settled form unless they say otherwise. Only forms with the H on metal were searched, and a hydroxyl beside trapped electrons may lie lower. Further electrons count as the defect's if a metal within 4.2 Å of the H has a good share of them, so their trap may be a new bond beside it. Some starts at −1 moved metals or an O by 1 to 3 Å to make room for one, and how fast such a form arises is unknown. The learned potential followed up only the first round of those starts, and only where that gave a new or lower form. A formation energy has the Fermi level at the conduction edge, counts O from ½O₂ and H from ½H₂ at rest, and has Kumagai and Oba's correction for a charge's images. A level (q/q′) is the Fermi level at which those charges tie. Levels are counted from the same method's conduction edge in the perfect cell, with its atoms at rest, so a negative one is in the gap and a positive one in the band. That edge is at Γ, from a 2×2×2 mesh. Electrons that spread over more than a quarter of the atoms are the band's, and give no value. Atoms' shares and charges, lengths and harmonic wavenumbers are r²SCAN's. A free energy adds the ideal gas and three modes for each atom that comes or goes, and no other change in the film's vibrations or edges. To see whether the glass itself had relaxed, each full shell's form was undone, with any missing O put back in the best of up to 25 holes. A form one hop away wasn't, and may include such a gain. It's the end of one of the lowest few hops, and others may end lower. In, Ga and Zn count as bonded to O within 2.65, 2.35 and 2.5 Å, and to H within 2.45, 2.2 and 2.25. A bond to O is broken or made if it passes that by 0.15 Å on both sides. Coordinates are in Å from the O, the vacant site, the H or the middle of two H.", "film's_making": "The film is modelled by 7 cubic, periodic and stoichiometric cells of 156 atoms, with no surface and no hydrogen of their own. A learned potential cooled each from a melt, at 10 K/ps from 1,900 to 700 K, at no pressure. 1 more of this film's cells was dropped for beginning to crystallise. r²SCAN relaxed the cells to zero pressure, though a cube keeps a shear stress of about 1 GPa, and aged them: it put a vacancy (neutral, and +2) or a proton at each O, or a hydride beside each metal atom, relaxed, undid that and relaxed again, and kept any form that was over 0.04 eV lower with no O–O or metal–metal bond. A wider search can still find lower ones. A sputtered or ALD film isn't made so, and its structure may differ.", "known_errors": "At 34 sites r²SCAN's search was repeated with twice the effort and another seed. Of their 60 forms, 49 kept their energy within 0.05 eV. Seven came out lower, by up to 0.4 eV (about 30% of r²SCAN's gap), and four higher, by up to 0.75. Forms in five compositions were relaxed again in cells eight times as large, in r²SCAN at the lower cutoff and with no new search. Some bare vacancies then gave their electrons to the band, and fell by 0.4 to 1.5 eV (30% of r²SCAN's gap or more), so the small cell can hold forms that a film wouldn't. They were all three neutral ones whose filled level lay within 0.3 eV of the conduction edge, three of 13 from there to 0.7, and seven of nine at +1 within 0.6, but none of 13 deeper forms. With electrons kept at the defect, 39 levels moved by 0.05 eV (root mean square; 4% of that gap), and 81 formation energies by 0.06, but 20 others, in which more than five atoms move over 0.5 Å, by 0.18 (15%). At the same structures, 16 r²SCAN levels differed in VASP by 0.04 eV, and 40 formation energies by 0.07 (root mean squares; 3 and 5% of the gap). From each method's conduction edge, 29 levels lay on average 0.57 eV higher in r²SCAN than in the RPA with G₀W₀'s edge, and 0.40 higher in HSE06 (19 and 14% of G₀W₀'s gap). DD-PBE0's and HISS's differed from the RPA's by 2 and 5% of it (root mean squares), though their gaps are 17% wider. Those tests were made before starts that rearrange the film were added at −1. With about twice the starts, that form's energy then stayed within 0.05 eV at 11 of 16 sites, fell at two, by up to 0.7 eV (about half of r²SCAN's gap), and rose at three, by up to 0.5. In cells eight times as large, 20 forms with two electrons trapped beside one H were relaxed again too. Five of the nine whose filled level lay over r²SCAN's conduction edge or within 0.3 eV of it gave them to the band, but none of 11 deeper ones. With their electrons kept, their levels moved by 0.05 eV (root mean square; 3% of r²SCAN's gap). ", "lab_check": "We found no measured thermodynamic level or formation energy of this defect in an amorphous film, so those and their trends with composition are unchecked. In crystalline ZnO, r²SCAN makes H on an O site a shallow donor, as is observed. Five of hydrogen's harmonic wavenumbers in crystalline ZnO and In₂O₃ were 5.3% from measured ones in r²SCAN (root mean square, with the stretches' anharmonicity taken out), which just misses our bar of 5%. This defect's two were 8% low and 5% high. HSE06's gap of amorphous InGaZnO₄ is 21% under measured ones, and DD-PBE0's and HISS's are 8 to 9% over.", "cell": {"atoms": "In24 Zn48 O84", "side_Å": 12.53, "film's_density_g/cm³": 6.17}, "site": "cell 2, site 96 (InZn2), an O that was chosen at random, apart from its cell's others, but its defect then led to a lower form of the cell, in which it needn't be a typical one", "that_O_in_the_perfect_film": {"its_metals_(and_how_many_O_each_has)": "Zn at 1.92 Å (4 O), Zn at 1.93 Å (5 O), In at 2.00 Å (5 O)", "Bader_charge_e": -1.26, "electron's_potential_energy_over_the_mean_at_O_eV": 0.54, "atoms_within_3.5_Å_xyz": "O 0.00 0.00 0.00; Zn -1.21 1.14 0.95; Zn 0.40 -1.18 1.48; In -0.64 -0.40 -1.85; O 2.33 -0.15 1.34; O 0.34 2.44 1.25; O -0.40 1.83 -2.07; O -1.67 -2.02 1.38; In 0.98 2.82 -0.71; O -1.48 -2.43 -1.35; O -1.73 0.46 2.64; Zn 3.21 0.26 -0.45; O 1.53 -2.74 0.93; O -2.83 1.86 0.06"}, "cell's_gap_eV": {"r²SCAN": 0.85, "HSE06": 1.97, "DD-PBE0": 2.65, "HISS": 2.83, "HSE06, relaxed": 2.04}, "calculated_static_permittivity_in_the_correction": 14.1, "charges": [{"charge": "+1", "starting_structures": "28", "hydrogen_is": "H on metal", "hydrogen": [{"nearest_O_Å": 2.575, "its_metals": "Zn at 1.76 Å (3 O), In at 1.92 Å (4 O), Zn at 1.94 Å (4 O)", "Bader_charge_e": -0.44}], "from_the_chosen_site_Å": 0.39, "film's_change": {"furthest_move": "Zn by 0.40 Å", "bonds_broken": "1 Zn–O", "bonds_made": "1 Zn–O"}, "atoms_within_3.5_Å_xyz": "H 0.00 0.00 0.00; Zn -0.87 1.30 0.81; In -0.31 -0.26 -1.87; Zn 0.68 -1.01 1.51; O -1.28 -1.78 1.34; O 2.47 0.06 1.10; O -0.02 1.89 -1.95; O 0.66 2.55 1.09; O -1.12 -2.24 -1.40; O -1.38 0.66 2.51; O -2.49 2.02 -0.02; O 1.79 -2.53 0.86; In 1.35 3.10 -0.81", "H's_wavenumbers_cm⁻¹": [1296, 1028, 678], "formation_energy_eV": {"r²SCAN": 2.13, "HSE06": 2.15, "DD-PBE0": 2.45, "HISS": 2.77, "HSE06, relaxed": 2.2}, "of_which_the_images'_correction_in_r²SCAN_eV": 0.11, "to_add_for_a_free_energy_eV": {"for its O, against 0.2 bar of O₂": {"100 °C": -0.39}, "for its H, against 0.05 bar of H₂": {"100 °C": 0.3, "250 °C": 0.42}, "note": "Those two gases can't be in equilibrium together. In H₂, water sets a far lower potential for O, which wasn't calculated."}}, {"charge": "0", "starting_structures": "8, of which 5 gave electrons to the conduction band", "hydrogen_is": "H on metal", "hydrogen": [{"nearest_O_Å": 2.583, "its_metals": "Zn at 1.74 Å (3 O), Zn at 1.85 Å (4 O), In at 2.04 Å (4 O)", "Bader_charge_e": -0.46}], "trapped_electrons": {"of_the_highest_filled_level": "In with 4 O has 15% (and gains 0.34 e), In with 4 O has 14% (and gains 0.26 e)", "closest_of_those_metals": "In–In at 3.14 Å, against 3.33 in the perfect film"}, "from_the_chosen_site_Å": 0.43, "film's_change": {"furthest_move": "O by 1.27 Å", "move_over_0.5_Å": "2 O and 1 Zn", "bonds_broken": "1 In–O and 1 Zn–O", "bonds_made": "1 In–O and 3 Zn–O"}, "trapped_electrons'_Kohn–Sham_level_eV": {"r²SCAN": 0.02, "HSE06": -0.45, "DD-PBE0": -1.09, "HISS": -0.9, "HSE06, relaxed": -0.56}, "formation_energy_eV": {"r²SCAN": 3.6, "HSE06": 3.52, "DD-PBE0": 3.55, "HISS": 4.0, "HSE06, relaxed": 3.54}}, {"charge": "−1", "starting_structures": "72, of which 50 gave electrons to the conduction band and 1 trapped their charge elsewhere in the film", "hydrogen_is": "H on metal", "hydrogen": [{"nearest_O_Å": 2.671, "its_metals": "Zn at 1.72 Å (3 O), Zn at 1.98 Å (4 O), In at 2.06 Å (4 O)", "Bader_charge_e": -0.46}], "trapped_electrons": {"of_the_highest_filled_level": "In with 4 O has 18% (and gains 0.66 e), In with 4 O has 14% (and gains 0.41 e)", "closest_of_those_metals": "In–In at 2.82 Å, against 3.33 in the perfect film"}, "from_the_chosen_site_Å": 0.37, "film's_change": {"furthest_move": "O by 1.46 Å", "move_over_0.5_Å": "2 O and 1 Zn", "bonds_broken": "1 In–O and 1 Zn–O", "bonds_made": "1 In–O and 3 Zn–O"}, "atoms_within_3.5_Å_xyz": "H 0.00 0.00 0.00; Zn -0.83 1.25 0.85; Zn 0.61 -0.96 1.62; In -0.12 -0.43 -2.01; O -1.32 -1.79 1.48; O 2.43 0.13 1.26; O -0.04 2.04 -1.88; O -1.22 -2.24 -1.27; O 0.64 2.58 1.20; O -1.32 0.69 2.60; O -2.49 2.02 0.14; O 1.82 -2.43 1.07; O 1.37 -2.20 -2.16; In 1.34 3.14 -0.70", "H's_wavenumbers_cm⁻¹": [1232, 878, 706], "trapped_electrons'_Kohn–Sham_level_eV": {"r²SCAN": -0.02, "HSE06": -0.57, "DD-PBE0": -1.21, "HISS": -1.01, "HSE06, relaxed": -0.8}, "formation_energy_eV": {"r²SCAN": 3.85, "HSE06": 3.46, "DD-PBE0": 3.18, "HISS": 3.51, "HSE06, relaxed": 3.42}, "of_which_the_images'_correction_in_r²SCAN_eV": 0.04, "to_add_for_a_free_energy_eV": {"for its O, against 0.2 bar of O₂": {"100 °C": -0.39}, "for its H, against 0.05 bar of H₂": {"100 °C": 0.29}, "note": "Those two gases can't be in equilibrium together. In H₂, water sets a far lower potential for O, which wasn't calculated."}}], "level_(+1/−1)_from_the_conduction_edge_eV": {"r²SCAN": 0.86, "HSE06": 0.66, "DD-PBE0": 0.36, "HISS": 0.37, "HSE06, relaxed": 0.61}, "stable_charge_at_the_conduction_edge,_before_any_hop": {"r²SCAN": "+1", "HSE06": "+1", "DD-PBE0": "+1", "HISS": "+1", "HSE06, relaxed": "+1"}, "those_methods_agree_on_it": true, "notes": ["Adding this defect and undoing it lowered the cell by 0.13 eV in r²SCAN, so the search began again from the lower cell, in which the chosen O may have moved, and all values are counted from that.", "At charge 0, in r²SCAN, HSE06 and relaxed HSE06, the highest filled level lies over the conduction edge or within 0.6 eV of it, so in a larger cell the band may take its electrons.", "At charge 0, the program warns of unconfirmed_state in DD-PBE0, HISS and relaxed HSE06.", "At charge −1, in r²SCAN, the highest filled level lies over the conduction edge or within 0.3 eV of it, so in a larger cell the band may take its electrons."], "note_on_the_runs": "A run of rough relaxations has up to four, with the time of all and the steps of the longest.", "run_times": ["rough r²SCAN relaxations of a search, in our DFT code, 91 runs (156 atoms): 67 to 2,393 s each on 4 vCPUs (AMD EPYC, Intel Xeon).", "relaxations with a learned potential, and not DFT, 4 runs (156 atoms): 3 to 7 s each on one shared H100.", "r²SCAN relaxation and single point, in our DFT code, 6 runs (156 atoms): 129 to 753 s each on 8 vCPUs (AMD EPYC, Intel Xeon).", "single points in HSE06, DD-PBE0, HISS, with the search for lower states, in our DFT code, 3 runs (156 atoms): 39 to 197 s each on one H100.", "HSE06 relaxation and single point, in our DFT code, 3 runs (156 atoms): 24 to 59 s each on one H100.", "r²SCAN force constants by finite differences, in our DFT code, 3 runs (156 atoms): 286 to 546 s each on 8 vCPUs (Intel Xeon).", "the molecule O₂ in each method, in our DFT code (2 atoms): 65 s on one H200.", "the molecule H₂ in each method, in our DFT code (2 atoms): 80 s on one H200.", "rough r²SCAN relaxations of a search, in our DFT code (156 atoms): 37 s on 8 vCPUs (AMD EPYC).", "single points in HSE06, DD-PBE0, HISS, with the search for lower states, in our DFT code (156 atoms): 1,147 s on 16 vCPUs (Intel Xeon).", "HSE06 relaxation and single point, in our DFT code (156 atoms): 787 s on 16 vCPUs (Intel Xeon).", "single points in r²SCAN, HSE06, DD-PBE0, HISS, with the search for lower states, in our DFT code (156 atoms): 2,100 s on 32 vCPUs (AMD EPYC).", "single points in HSE06, with the search for lower states, in our DFT code (156 atoms): 34 s on one H100."]}